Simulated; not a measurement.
{"reaction": "[InEt3]2 → 2 InEt3", "what": "Splitting the dimer of triethylindium, in the gas", "ligands": {"Et": "ethyl"}, "about": "Each species is calculated as one uncharged molecule in vacuum, in its lowest form found, whatever its form in a real solid, liquid or vapour. Molecules are chosen to fill series, and some have never been made.", "series": ["Splitting the dimer of MEt3, in the gas", "Splitting the dimer of InZ3, in the gas"], "method": {"program": "The DFT code, in Gaussian basis sets, with all electrons and scalar relativity (X2C).", "structures": "Shapes, conformers and spins were searched with the learned potential OrbMol-v2. The lowest few of each spin were then relaxed in PBE0-D3(BJ), which also gave the harmonic vibrations. That used x2c-TZVPPall on C and H, and the energies' basis on other atoms.", "energies": "Single points on those structures, each with a search for lower electronic states, in x2c-TZVPPall (quadruple zeta from K on) with added diffuse functions, and with no counterpoise correction. Open shells are unrestricted, and so is a singlet where that lowers it. Each species has the spin that is lowest in ωB97M-V, which is the main method. ωB97M(2) is a double hybrid.", "CCSD(T)": "On restricted Hartree–Fock orbitals, in x2c-TZVPPall, plus MP2's change on going to x2c-QZVPPall with added diffuse functions. Hf to Hg instead have cc-pwCVTZ-PP and cc-pwCVQZ-PP, with core potentials. The valence is correlated, with any shells just under it, and the rest is frozen. It isn't extrapolated to a complete basis.", "thermal_terms": "An ideal gas at 1 bar, of rigid rotors with PBE0-D3(BJ)'s unscaled harmonic vibrations. The entropy of modes under about 100 cm⁻¹ is damped by Grimme's formula. Only one conformer counts, so entropies and free energies of floppy molecules are rough. All the methods share these terms, and the spin–orbit shift.", "charges_and_bond_orders": "Intrinsic charges and spin populations come from the DFT code's own form of intrinsic atomic orbitals, and bond orders are Wiberg–Mayer indices in similar orbitals.", "spin_orbit_coupling": "Its shift is that of self-consistent two-component PBE0, in a triple-zeta basis with spin–orbit core potentials on heavy atoms. A light degenerate radical has its first-order lowering instead, and a free F, Cl or Br atom has its hydride's shift plus that lowering (an atom's from the DFT code's built-in PBE atom)."}, "check_against_measurements": "On 20 measured enthalpies of splitting dimers (halides of Li, Na, K, Al, Ga, In, Sn and Fe, and Al2Me6), ωB97M-V is off by a mean of 5 kJ/mol (3.1%), and passes the marks that were set beforehand. Its changes between like molecules are 14% off, and 28 of the 28 clear ones have the right sign. The other methods' mean errors are PBE0-D3(BJ) 3.7%, r²SCAN-D4 3.7%, ωB97M(2) 2.9%, CCSD(T) 1.5% on 12. CCSD(T)'s leaves out 2 cases with a free Cu atom or opposed spins, withheld by a rule made after this check showed that such values can be far off.", "check_of_the_search": "Of 139 random reactions that were searched again, with 2.5 times the effort and other random starts, 0 of 263 species and 2 of 32 saddles came out over 4 kJ/mol lower. The largest fall in a barrier was 41 kJ/mol (13%). The reaction enthalpies moved by a mean of 0.1 kJ/mol (0.04%). That leaves out 1 whose repeat hadn't ended.", "products_less_reactants": {"enthalpy_at_298_K_kJ_per_mol": {"ωB97M-V": 50.0, "PBE0-D3(BJ)": 43.6, "r²SCAN-D4": 47.4, "ωB97M(2)": 46.7, "CCSD(T)": 49.7}, "agreement": "The 5 values agree on its sign. They span 6 kJ/mol, or 13% of ωB97M-V's.", "its_parts_kJ_per_mol": {"ωB97M-V electronic energy": 57.1, "spin–orbit shift": -0.2, "PBE0-D3(BJ) zero-point energy": -7.9, "heating to 298 K": 1.0}, "PBE0-D3(BJ)_entropy_at_298_K_J_per_mol_K": 218, "ωB97M-V_Gibbs_energy_at_1_bar_kJ_per_mol": {"298 K": -15, "500 K": -59, "700 K": -101}, "D3(BJ)_dispersion's_part_of_PBE0's_value_kJ_per_mol": 44.2}, "ceilings_on_the_rate": {"method": "A rough ceiling, as no path was searched: the equilibrium constant, times the rate at which the two products would rejoin if every collision of hard spheres 5 Å across did so, and at most kT/h. A barrier to rejoining, a change of spin or the need to line up makes the real rate lower, perhaps by powers of ten. It's the forward rate alone, in the high-pressure limit, so a small molecule at a reactor's pressure can be far slower, and a surface far faster. The rates aren't checked against measurements, and an error of 10 kJ/mol changes one 8-fold at 300 °C. The methods share their entropies, whose error can be tenfold too, and isn't in the spread.", "200 °C": "In every method it's at the cap that kT/h sets, 10^13.0 per s, so the energies don't limit it.", "300 °C": "In every method it's at the cap that kT/h sets, 10^13.1 per s, so the energies don't limit it.", "400 °C": "In every method it's at the cap that kT/h sets, 10^13.1 per s, so the energies don't limit it."}, "species": [{"species": "[InEt3]2", "name": "triethylindium dimer", "formula": "C12H30In2", "spin": "singlet", "starts_relaxed": {"by the learned potential": 72, "by DFT, until clearly higher": 3}, "in_PBE0-D3(BJ)": {"bonds_to_the_centre": [{"ligand": "Et", "count": 2, "distances_Å": {"In–C": 2.24}, "bond_order": 0.7, "relaxed_force_constant_N_per_m": 101, "ligand's_intrinsic_charge_e": -0.26}, {"ligand": "Et", "count": 4, "distances_Å": {"In–C": 2.179}, "bond_order": 0.83, "relaxed_force_constant_N_per_m": 175, "ligand's_intrinsic_charge_e": -0.29}], "angles_degrees": {"C–In–C": [113, 121, 122]}, "distance_between_the_centres_Å": 3.087, "bond_order_between_the_centres": 0.15, "centre's_charge_e": {"intrinsic": 0.85, "Bader": 1.19}, "dipole_moment_D": 0.11, "highest_filled_level_eV": -6.33, "orbital_gap_eV": 5.92, "zero_point_energy_kJ_per_mol": 1017.8, "entropy_at_298_K_J_per_mol_K": 707, "strongest_harmonic_infrared_bands_[cm⁻¹,km/mol]": [[563, 140], [645, 99], [3026, 312], [3084, 149], [3111, 165]], "atoms_Å": "In 0.000 0.000 0.000; C 2.032 -1.008 2.214; C 0.532 -0.851 2.002; H 2.575 -0.118 1.888; H 2.437 -1.849 1.648; H 2.285 -1.176 3.266; H 0.149 -0.007 2.591; H -0.013 -1.697 2.440; C -2.433 -0.143 -1.961; C -2.070 0.365 -0.571; H -2.318 -1.227 -2.039; H -1.801 0.300 -2.736; H -3.470 0.088 -2.223; H -2.729 -0.072 0.181; H -2.213 1.448 -0.518; C 1.496 1.330 -2.400; C 1.632 1.127 -0.896; H 1.509 0.380 -2.940; H 0.561 1.832 -2.659; H 2.310 1.937 -2.809; H 1.651 2.094 -0.384; H 2.579 0.640 -0.654; In -0.296 -3.049 0.383; C 2.053 -2.444 -1.663; C 0.539 -2.324 -1.565; H 2.400 -3.416 -1.305; H 2.561 -1.688 -1.061; H 2.411 -2.329 -2.691; H 0.054 -3.087 -2.188; H 0.190 -1.395 -2.034; C -2.808 -2.446 2.145; C -2.437 -3.027 0.786; H -2.502 -1.401 2.236; H -2.331 -2.989 2.966; H -3.888 -2.479 2.323; H -2.941 -2.483 -0.014; H -2.773 -4.066 0.717; C 0.752 -4.604 2.879; C 1.032 -4.444 1.391; H 0.902 -3.668 3.423; H -0.277 -4.920 3.067; H 1.406 -5.349 3.345; H 0.908 -5.403 0.877; H 2.069 -4.145 1.220"}}, {"species": "InEt3", "name": "triethylindium", "formula": "C6H15In", "spin": "singlet", "starts_relaxed": {"by the learned potential": 32, "by DFT, until clearly higher": 3}, "in_PBE0-D3(BJ)": {"bonds_to_the_centre": [{"ligand": "Et", "count": 3, "distances_Å": {"In–C": 2.179}, "bond_order": 0.83, "relaxed_force_constant_N_per_m": 174, "ligand's_intrinsic_charge_e": -0.31}], "angles_degrees": {"C–In–C": [120]}, "centre's_charge_e": {"intrinsic": 0.94, "Bader": 1.2}, "dipole_moment_D": 0.06, "highest_filled_level_eV": -6.42, "orbital_gap_eV": 5.51, "zero_point_energy_kJ_per_mol": 505.0, "entropy_at_298_K_J_per_mol_K": 463, "strongest_harmonic_infrared_bands_[cm⁻¹,km/mol]": [[484, 91], [3023, 200], [3037, 52], [3084, 103], [3106, 122]], "atoms_Å": "In 0.000 0.000 0.000; C -1.177 2.696 1.109; C 0.153 2.005 0.838; H -1.796 2.124 1.804; H -1.046 3.693 1.542; H -1.763 2.819 0.195; H 0.740 1.920 1.759; H 0.771 2.600 0.158; C -1.951 -2.257 -0.988; C -1.944 -0.967 -0.178; H -2.946 -2.712 -1.033; H -1.630 -2.090 -2.019; H -1.274 -3.004 -0.567; H -2.639 -0.236 -0.601; H -2.301 -1.150 0.841; C 3.069 -0.205 -0.645; C 1.798 -1.044 -0.652; H 3.945 -0.779 -0.968; H 2.990 0.657 -1.312; H 3.292 0.187 0.350; H 1.909 -1.920 -0.004; H 1.600 -1.446 -1.650"}}], "notes_on_the_results": {"remarks": ["The lowest dimer found is only partly bridged, by contacts that are longer than usual bonds."]}, "run_times": ["search over shapes, conformers and spins, with the learned potential OrbMol-v2, 2 runs (22 to 44 atoms): 313 to 991 s each on 4 vCPUs (AMD EPYC).", "PBE0-D3(BJ) relaxations and vibrations, in the DFT code (44 atoms): 1,246 s on 16 vCPUs (AMD EPYC).", "single points in four functionals, with PBE0's charges and bond orders, in the DFT code (44 atoms): 525 s on 16 vCPUs (Intel Xeon).", "PBE0-D3(BJ) relaxations and vibrations, in the DFT code (22 atoms): 165 s on 8 vCPUs (AMD EPYC).", "single points in four functionals, with PBE0's charges and bond orders, in the DFT code (22 atoms): 92 s on 8 vCPUs (AMD EPYC).", "PBE0 single points without and with spin–orbit coupling, in the DFT code (44 atoms): 28 s on 16 vCPUs (AMD EPYC).", "CCSD(T) in a triple-zeta basis, and MP2 in a quadruple-zeta one, in the DFT code (44 atoms): 192 s on one H200.", "PBE0 single points without and with spin–orbit coupling, in the DFT code (22 atoms): 8 s on 8 vCPUs (AMD EPYC).", "CCSD(T) in a triple-zeta basis, and MP2 in a quadruple-zeta one, in the DFT code (22 atoms): 199 s on 32 vCPUs (AMD EPYC)."]}